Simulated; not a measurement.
{"formula": "LaMg10Ag2", "space_group": "Fmmm", "property": "optical response and colour of a metal", "method": {"name": "r²SCAN", "program": "dft", "known_error": "In our tests on 21 metals, its reflectance near 633 nm missed the measured one by 4 percentage points in the median, but by 19 to 28 in copper, TiN and AuAl₂, and in an earlier test by 38 in VN."}, "notes": ["The spectrum is that of independent particles, without local fields or spin–orbit coupling. The free electrons' damping isn't calculated, but taken as 0.1 eV. The transitions between bands are smeared by 0.1 eV, and their lifetimes, which would smooth peaks and dips, are left out.", "A reflectance is a flat surface's at normal incidence, and the colour is that of its mirror reflection in daylight. They and ε are means over polarisations. The film is free-standing and has that mean ε, and the sunlight is AM1.5G. The sphere is far smaller than the wavelength, and a value for a range is a mean over photon energy. The dip is the lowest clear local minimum from 390 to 750 nm, and its place is only rough.", "r²SCAN misplaces the f levels of La, so the transitions from or to them are unreliable.", "The lowest plasmon is taken as the first energy at which ε₁ rises through zero with an ε₂ under 2, or under 5 if that zero is sharp. The strongest peak of energy loss can lie far higher. Over 8 eV ε₁ often grazes zero, so the plasmon can be many eV wide, and another zero could have counted. Its energy hasn't been tested against measurement."], "values": {"unscreened_plasma_energy_of_free_electrons_eV": 4.03, "least_unscreened_plasma_energy_over_polarisations_eV": 3.68, "polarisation_of_plasmon_and_onset": "along a", "lowest_plasmon_eV": 10.21, "interband_onset_eV": null, "reflectance_percent": {"450 nm": 69, "550 nm": 71, "633 nm": 76, "650 nm": 76}, "permittivity_at_633_nm": {"ε1": -19, "ε2": 17}, "dip_in_reflectance": {"wavelength_nm": 480, "reflectance_percent": 67}, "interband_ε2": {"0.5 eV": 124, "0.75 eV": 68, "1 eV": 45, "1.25 eV": 35, "1.5 eV": 32, "2 eV": 16, "3 eV": 9.2, "5 eV": 1.9}, "plasmonic_quality_−ε1/ε2_at_633_nm": 1.1, "colour_CIELAB": {"L*": 88, "a*": 3, "b*": 3, "C*": 4}, "sunlight_absorbed_by_an_opaque_piece_percent": 26, "daylight_through_a_10_nm_film_percent": 25, "width_of_hyperbolic_range_eV": 0.0, "absorption_of_a_small_sphere_in_water_um2_per_um3": {"400 to 700 nm": 14, "700 to 1350 nm": 3.3}, "mean_interband_ε2_from_800_to_2500_nm": 54}, "structure": {"cell": {"a": 5.704, "b": 14.333, "c": 14.404}, "sites": [["La", "4a", 0, 0, 0], ["Mg", "8e", 0.25, 0.25, 0], ["Mg", "16m", 0, 0.1037, 0.3875], ["Mg", "16m", 0, 0.1687, 0.1803], ["Ag", "8d", 0.25, 0, 0.25]], "relaxed_in": "r²SCAN", "starting_structure": "a calculated one from the Alexandria database"}, "ground_state": {"method": "r²SCAN", "program": "dft", "energy_above_hull_meV_per_atom": 9, "magnetic_order": "none"}, "notes_on_the_results": {"notes": ["The free electrons' plasma energy is 4.03 eV (4.7 along a, 3.7 along b and 3.7 along c). The plasmon is given for light polarised along a, where the crystal conducts best. With the transitions between bands, the lowest plasmon lies at 10.21 eV, where that polarisation's ε₁ rises through zero and ε₂, with the free electrons' part, is 0.39.", "For light polarised along a, the ε₂ of the transitions between bands is already over 1 at 0.3 eV, the lowest energy that is looked at, so no onset is given. A clear window, in which it stays under 1 just above the plasmon, is looked for only where the plasmon lies under 5 eV.", "At 633 nm, depending on the polarisation, it reflects 78% along a, 74% along b and 76% along c, a contrast of 4 points.", "The absorption of a small sphere of it in water has no strong, clear peak between 0.5 and 5 eV, but rises to 270 μm² per μm³ by 5 eV. The sphere's plasmon needs ε₁ near −3.5 and a small ε₂."]}, "run_times": {"this_property": ["r²SCAN single point with independent-particle optics (13 atoms, 256 k-points, 128-point k-mesh for the optics, 172 bands, k·p interpolation between the k-points): 2.7 min on 4 vCPUs (AMD EPYC)."]}}